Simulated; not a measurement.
{"material": "amorphous Si₀.₈In₀.₂O₁.₉ on In₂AsP", "family": "amorphous insulators on silicon, germanium and other cubic channels", "design": {"channel": "In2AsP", "host": "Si", "guest": "In", "share": 0.2, "nitrogen": 0}, "what": "one cell of amorphous Si₀.₈In₀.₂O₁.₉", "formula": "In8O76Si32", "method": "Quenched from the melt with the learned potential PET-MAD, which also gave the vibrations, and relaxed with its cell in r²SCAN (our DFT code). The gap with vibrations is from one snapshot, so its difference from the gap at rest is noisy. A gap is at Γ. It passes over one filled level for every 20 anions, and up to as many empty ones that are spread over fewer than ten atoms. The optical permittivity is from r²SCAN in VASP.", "check_against_measurements": {"summary": "This method failed its check, against internal photoemission from one group on 12 channels and photoemission from seven groups on silicon. Between channels, a change in the insulator's conduction edge over the channel's valence edge was 0.68 eV off (root mean square), where 0.5 was allowed and predicting no change gives 0.70. A change of insulator was 0.69 eV off for electrons, against 0.64, and 0.87 for holes, against 0.92. Without silica, both were about twice as far off as predicting no change. Against internal photoemission, the conduction edges of insulators other than silica lay 0.5 eV too low on silicon, on average, and 0.5 eV too high on germanium. Barriers for holes were 0.7 eV too high on average, and Al₂O₃'s and HfO₂'s on silicon 0.9 to 2.3 eV too high. Nine of the alloy channels weren't compared, SiGe among them. The channel's gap, which the barrier for electrons subtracts, is unchecked, as are the density, the permittivity and the bonds.", "properties": {}}, "caveats": ["By our own rule, a cell is partly crystallised if its cations' strongest Bragg peak is over half a perfect crystal's. Glassy ones have 0.15 to 0.4 of it, and some lie between.", "The hybrid's gaps of these glasses can miss those of real films by about 2 eV either way. Silica's is 9.9 eV against a measured 8.9 (Afanas'ev and Stesmans, 2000)."], "quench_ps": 13.8, "partly_crystallised": false, "density_g_cm3": 2.902, "optical_permittivity_zz": 2.36, "gap_ev": {"r2scan": 3.594, "hse06": 4.735, "dielectric_dependent_pbe0": 7.299, "dielectric_dependent_pbe0_with_vibrations": 7.172}, "cations": {"In": {"anions_around": 4.625, "median_bond_angstrom": 2.096}, "Si": {"anions_around": 4.0, "median_bond_angstrom": 1.622}}, "largest_force_left_ev_angstrom": 0.052, "structure_from_learned_potential": {"lattice_angstrom": [[12.035, 0.0, 0.0], [0.0, 12.035, 0.0], [0.0, 0.0, 12.035]], "sites_fractional": [["O", 0.9086, 0.2162, 0.4486], ["Si", 0.9339, 0.3522, 0.2104], ["O", 0.13, 0.5261, 0.5597], ["Si", 0.28, 0.0999, 0.8648], ["Si", 0.0543, 0.9511, 0.2091], ["O", 0.6901, 0.5941, 0.3308], ["O", 0.8257, 0.3383, 0.2892], ["Si", 0.4901, 0.4938, 0.0598], ["In", 0.2805, 0.0919, 0.4741], ["O", 0.0044, 0.2724, 0.8919], ["O", 0.7052, 0.3018, 0.4741], ["O", 0.4657, 0.8992, 0.2044], ["O", 0.413, 0.6833, 0.8093], ["O", 0.5328, 0.5207, 0.1849], ["Si", 0.6983, 0.7962, 0.9654], ["O", 0.0222, 0.669, 0.4259], ["O", 0.5967, 0.7278, 0.203], ["Si", 0.6602, 0.0716, 0.2425], ["O", 0.678, 0.1177, 0.1176], ["O", 0.3214, 0.0219, 0.3261], ["O", 0.5356, 0.0805, 0.2965], ["Si", 0.4777, 0.6087, 0.5001], ["O", 0.6234, 0.7445, 0.8665], ["Si", 0.2851, 0.644, 0.8244], ["O", 0.0322, 0.0709, 0.281], ["O", 0.3965, 0.1068, 0.8037], ["Si", 0.7089, 0.6633, 0.4522], ["In", 0.5564, 0.1093, 0.7579], ["O", 0.2678, 0.3587, 0.6256], ["Si", 0.1802, 0.8795, 0.5801], ["O", 0.8963, 0.7171, 0.2504], ["In", 0.4239, 0.3259, 0.5779], ["Si", 0.2472, 0.467, 0.007], ["O", 0.0299, 0.8594, 0.8869], ["O", 0.5842, 0.5542, 0.7772], ["Si", 0.7241, 0.1439, 0.9923], ["O", 0.2044, 0.1827, 0.1953], ["O", 0.3655, 0.4462, 0.066], ["O", 0.5769, 0.263, 0.6592], ["O", 0.3134, 0.9116, 0.5794], ["Si", 0.1905, 0.4578, 0.6619], ["O", 0.6802, 0.9366, 0.2365], ["Si", 0.7958, 0.2471, 0.3861], ["O", 0.5314, 0.8904, 0.629], ["Si", 0.1109, 0.1908, 0.2907], ["O", 0.4111, 0.1627, 0.5432], ["Si", 0.0184, 0.7243, 0.3042], ["Si", 0.8583, 0.6767, 0.6392], ["O", 0.8247, 0.8083, 0.6581], ["O", 0.9271, 0.2882, 0.0941], ["O", 0.4724, 0.6271, 0.3642], ["O", 0.4718, 0.9019, 0.4238], ["Si", 0.7018, 0.403, 0.9938], ["Si", 0.4448, 0.9785, 0.313], ["O", 0.6949, 0.0307, 0.6805], ["O", 0.0686, 0.1288, 0.0349], ["O", 0.9581, 0.4869, 0.1956], ["O", 0.0414, 0.3024, 0.273], ["O", 0.7426, 0.1375, 0.3257], ["Si", 0.1498, 0.8722, 0.8242], ["O", 0.1453, 0.1841, 0.4194], ["O", 0.1124, 0.8956, 0.6957], ["O", 0.1525, 0.4818, 0.1005], ["O", 0.209, 0.3644, 0.9309], ["O", 0.7193, 0.4271, 0.6586], ["O", 0.6137, 0.8683, 0.0407], ["O", 0.7702, 0.7106, 0.0425], ["O", 0.1047, 0.6517, 0.2283], ["O", 0.9536, 0.9245, 0.1285], ["Si", 0.0817, 0.6498, 0.5438], ["Si", 0.7118, 0.5112, 0.7629], ["Si", 0.6974, 0.3045, 0.61], ["O", 0.7316, 0.276, 0.9786], ["O", 0.2607, 0.5828, 0.9409], ["O", 0.8585, 0.1146, 0.9787], ["O", 0.8035, 0.8661, 0.9168], ["O", 0.2861, 0.1173, 0.0006], ["O", 0.4382, 0.4887, 0.5339], ["In", 0.9337, 0.7927, 0.029], ["Si", 0.9614, 0.2002, 0.9976], ["Si", 0.531, 0.6466, 0.8597], ["Si", 0.5897, 0.8585, 0.1724], ["O", 0.2519, 0.5599, 0.7273], ["O", 0.8202, 0.629, 0.5191], ["O", 0.1015, 0.3955, 0.7452], ["O", 0.2254, 0.9749, 0.8594], ["O", 0.5664, 0.4023, 0.0008], ["O", 0.1311, 0.9792, 0.5032], ["O", 0.1722, 0.7504, 0.5479], ["O", 0.214, 0.7567, 0.827], ["O", 0.169, 0.9743, 0.1401], ["O", 0.6089, 0.623, 0.5325], ["O", 0.9939, 0.6334, 0.0395], ["Si", 0.126, 0.304, 0.8417], ["In", 0.899, 0.9063, 0.783], ["In", 0.9908, 0.071, 0.4625], ["Si", 0.4351, 0.8528, 0.5451], ["O", 0.9169, 0.0618, 0.7296], ["O", 0.5053, 0.6061, 0.9861], ["O", 0.6476, 0.0903, 0.8992], ["O", 0.747, 0.4613, 0.881], ["O", 0.4135, 0.7191, 0.5467], ["O", 0.192, 0.1891, 0.8109], ["O", 0.7046, 0.7946, 0.4335], ["Si", 0.5646, 0.6171, 0.2703], ["In", 0.8044, 0.599, 0.1732], ["O", 0.8376, 0.0199, 0.5332], ["O", 0.8005, 0.6096, 0.7386], ["In", 0.6924, 0.8958, 0.5667], ["Si", 0.8142, 0.0907, 0.6496], ["Si", 0.0568, 0.5666, 0.1359], ["Si", 0.1882, 0.0993, 0.0894], ["O", 0.7515, 0.4605, 0.1019], ["O", 0.9921, 0.67, 0.6441], ["O", 0.0621, 0.854, 0.3046], ["O", 0.7936, 0.2224, 0.6554]]}, "structure_after_r2scan": {"lattice_angstrom": [[12.035, -0.299, 0.27], [-0.299, 11.815, -0.032], [0.27, -0.032, 12.222]], "sites_fractional": [["O", 0.9113, 0.2202, 0.4479], ["Si", 0.9319, 0.3474, 0.2125], ["O", 0.1384, 0.5276, 0.5659], ["Si", 0.2804, 0.0949, 0.8626], ["Si", 0.0525, 0.9453, 0.2173], ["O", 0.6831, 0.6078, 0.3229], ["O", 0.8235, 0.3351, 0.2951], ["Si", 0.4867, 0.4908, 0.0618], ["In", 0.2784, 0.1151, 0.4702], ["O", 0.0087, 0.2669, 0.8971], ["O", 0.7083, 0.2927, 0.4863], ["O", 0.4534, 0.915, 0.1966], ["O", 0.421, 0.6886, 0.8112], ["O", 0.5266, 0.5204, 0.1844], ["Si", 0.6985, 0.7951, 0.9711], ["O", 0.038, 0.6454, 0.4165], ["O", 0.5647, 0.7354, 0.2143], ["Si", 0.6572, 0.0774, 0.2469], ["O", 0.68, 0.1347, 0.1274], ["O", 0.3141, 0.0305, 0.3292], ["O", 0.532, 0.0897, 0.3002], ["Si", 0.4823, 0.615, 0.5088], ["O", 0.6322, 0.7421, 0.8688], ["Si", 0.2927, 0.6396, 0.8162], ["O", 0.0327, 0.068, 0.2866], ["O", 0.3994, 0.1112, 0.8024], ["Si", 0.7173, 0.6832, 0.4368], ["In", 0.5631, 0.1013, 0.774], ["O", 0.2706, 0.3545, 0.6001], ["Si", 0.1807, 0.8866, 0.5768], ["O", 0.8937, 0.7011, 0.271], ["In", 0.4363, 0.3277, 0.5884], ["Si", 0.2463, 0.4657, 0.001], ["O", 0.0308, 0.8463, 0.8817], ["O", 0.5812, 0.5496, 0.779], ["Si", 0.7211, 0.1445, 0.9983], ["O", 0.2043, 0.1868, 0.1888], ["O", 0.3576, 0.4462, 0.066], ["O", 0.5797, 0.2523, 0.6711], ["O", 0.3139, 0.9182, 0.58], ["Si", 0.1996, 0.451, 0.6548], ["O", 0.6685, 0.941, 0.2307], ["Si", 0.7969, 0.2426, 0.3935], ["O", 0.5317, 0.9062, 0.6108], ["Si", 0.111, 0.1942, 0.2868], ["O", 0.419, 0.1708, 0.5302], ["Si", 0.0206, 0.7146, 0.3056], ["Si", 0.8555, 0.679, 0.6256], ["O", 0.8294, 0.8126, 0.649], ["O", 0.9219, 0.2821, 0.0981], ["O", 0.4668, 0.6035, 0.3759], ["O", 0.4594, 0.8985, 0.4111], ["Si", 0.6992, 0.4024, 0.9922], ["Si", 0.4353, 0.9862, 0.311], ["O", 0.7009, 0.0224, 0.6995], ["O", 0.0635, 0.1232, 0.0396], ["O", 0.9554, 0.484, 0.1955], ["O", 0.0404, 0.302, 0.2667], ["O", 0.7425, 0.1297, 0.335], ["Si", 0.1521, 0.861, 0.8161], ["O", 0.1446, 0.1965, 0.4127], ["O", 0.1116, 0.8925, 0.6946], ["O", 0.1421, 0.4814, 0.0856], ["O", 0.2161, 0.3588, 0.9244], ["O", 0.7205, 0.4254, 0.6636], ["O", 0.6069, 0.8632, 0.0413], ["O", 0.7628, 0.7141, 0.0533], ["O", 0.1033, 0.658, 0.2127], ["O", 0.9514, 0.9141, 0.1421], ["Si", 0.0859, 0.6455, 0.5367], ["Si", 0.7095, 0.5128, 0.7645], ["Si", 0.7015, 0.2983, 0.6196], ["O", 0.7322, 0.2765, 0.9647], ["O", 0.2636, 0.5826, 0.934], ["O", 0.8527, 0.1098, 0.9832], ["O", 0.809, 0.8658, 0.92], ["O", 0.2814, 0.116, 0.9953], ["O", 0.4644, 0.4959, 0.5661], ["In", 0.9321, 0.7965, 0.0262], ["Si", 0.9602, 0.1946, 0.0026], ["Si", 0.5329, 0.6453, 0.861], ["Si", 0.5736, 0.8636, 0.1707], ["O", 0.2718, 0.5459, 0.7237], ["O", 0.8171, 0.635, 0.5063], ["O", 0.1121, 0.3828, 0.7415], ["O", 0.2309, 0.9635, 0.8562], ["O", 0.563, 0.3968, 0.0062], ["O", 0.1332, 0.9919, 0.5105], ["O", 0.1695, 0.7579, 0.5355], ["O", 0.2144, 0.7451, 0.8066], ["O", 0.166, 0.9722, 0.1413], ["O", 0.6111, 0.6605, 0.5223], ["O", 0.9777, 0.6313, 0.0435], ["Si", 0.1311, 0.2957, 0.8402], ["In", 0.9053, 0.8992, 0.7789], ["In", 0.9945, 0.0787, 0.4673], ["Si", 0.4314, 0.8599, 0.5373], ["O", 0.9214, 0.064, 0.7402], ["O", 0.5042, 0.6029, 0.9856], ["O", 0.6386, 0.0802, 0.9177], ["O", 0.7426, 0.4731, 0.8833], ["O", 0.4094, 0.7222, 0.5478], ["O", 0.1923, 0.1785, 0.8089], ["O", 0.7324, 0.8173, 0.4224], ["Si", 0.5538, 0.6161, 0.2743], ["In", 0.806, 0.5955, 0.1716], ["O", 0.843, 0.0265, 0.5469], ["O", 0.7968, 0.6153, 0.7299], ["In", 0.6977, 0.9015, 0.5644], ["Si", 0.8197, 0.0909, 0.666], ["Si", 0.051, 0.5666, 0.1282], ["Si", 0.1837, 0.0986, 0.0877], ["O", 0.7496, 0.4545, 0.1005], ["O", 0.988, 0.6672, 0.6295], ["O", 0.0613, 0.8496, 0.3123], ["O", 0.798, 0.2239, 0.6669]]}, "run_times": ["r²SCAN and HSE06 on the channel's crystal in our DFT code (8 atoms): 118 s on 16 vCPUs (AMD EPYC).", "melt, quench and vibrations of the glass with PET-MAD, 6 runs (116 atoms): 4,463 to 4,695 s each on 4 vCPUs (AMD EPYC).", "r²SCAN relaxation of the glass in our DFT code, 6 runs (116 atoms): 132 to 743 s each on 16 vCPUs (AMD EPYC, Intel Xeon).", "levels of the glass in our DFT code, once with HSE06 and twice with dielectric-dependent PBE0, 6 runs (116 atoms): 223 to 407 s each on 16 vCPUs (AMD EPYC).", "melt and quench of the insulator on the channel with PET-MAD, 10 runs (274 atoms): 714 to 2,094 s each on 16 vCPUs (AMD EPYC, Intel Xeon).", "r²SCAN relaxation of the stack in our DFT code, 10 runs (274 atoms): 287 to 1,217 s each on 16 vCPUs (AMD EPYC, Intel Xeon)."]}